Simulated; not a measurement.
{"material": "AuZn on AlN(10-10)", "family": "contacts to nitride semiconductors", "design": {"semiconductor": "AlN", "face": "(10-10)", "contact": "AuZn"}, "name": "AuZn on AlN(10-10)", "semiconductor": "AlN", "semiconductor_face": "(10-10)", "contact": "AuZn", "contact_structure": "relaxed from COD 1510322", "contact_space_group": "Pm-3m", "spin": "none, so any magnetic order is left out", "terminating_element": null, "segregated_element": null, "method": "Periodic cells of alternating semiconductor and contact, each with two interfaces and its own orientation of the contact, which takes the strain. The learned potential PET-MAD chose each cell's endings and arrangement. Our DFT code then relaxed all but the semiconductor's middle in r²SCAN (PAW, 480 eV). A barrier joins r²SCAN's Fermi level to the bulk's HSE06 band edges through the electrostatic potential in that middle, with spin–orbit coupling in the valence edge. It and the interface energy are means of the cell's two interfaces. The interface energy is against the bulk semiconductor and the strained contact, whose strain energy is the learned potential's, at the chemical potentials given, which are in the middle of any range that is left free, and against the pure element for any added atoms. That with no reservoir has each cell at the potentials that favour it least, of those that the two crystals allow. A relaxation has settled once its forces are under 0.12 eV/Å and the next step promises under 0.03 eV, or once they are under 0.35 eV/Å and two steps have gained under 0.03 eV.", "check_against_measurements": {"summary": "This method failed its comparison with measurements on such contacts. Against published electron barriers of 13 contacts on GaN and AlN, it was 1.16 eV off (root mean square), though studies of n-type and p-type layers differ by more than that among themselves. Within one study, the difference between two contacts was 1.00 eV off, which is worse than the 0.42 eV of predicting none. AlGaN₂, BN, most compounds and interface energies are unchecked. That comparison came before the search was made to favour stoichiometric faces, and a rerun of most of its cases was still worse than predicting none. The calculated gaps of GaN and AlN are 3.15 and 5.61 eV, against a measured 3.43 (Liu et al., MRS Proceedings) and 6.02 (Physical Review B 82, 075208, 2010). So these values are this method's, and aren't known to be a real contact's.", "properties": {}}, "notes": ["with one cell, the barrier is that of the arrangement found, and another search could give a different one", "every interface is clean and at 0 K; the search lets the outer 3 to 4 Å of each crystal mix, which for a reactive metal can take up most or all of the contact, as that may be only 11 Å thick", "the search is short and can miss the lowest arrangement, and the barriers have no image lowering or band bending", "the k-mesh is shifted to leave out the zone's centre, so states at a band's very edge aren't sampled; a negative barrier means that the Fermi level lies in the band, and its size is rough", "VASP supplied the band edges' small steps from the k-mesh to the true extrema, and the spin–orbit shift", "in choosing the cells, any more or less N than a stoichiometric face has was priced at whichever end of the semiconductor's range of chemical potentials favours it least"], "electron_barrier_eV": 3.02, "hole_barrier_eV": 2.59, "hse06_band_gap_eV": 5.61, "interface_energy_J_per_m2": 1.61, "interface_energy_with_no_reservoir_J_per_m2": 1.64, "values_are": "means over the cells", "cells_without_a_result": 0, "barrier_standard_error_eV": 0.27, "barrier_standard_error_is": "from the 0.27 eV by which such a contact's cells usually scatter", "chemical_potentials_against_the_elements_eV": {"Al": -1.63, "N": -1.63, "Au": -0.22, "Zn": -0.22}, "cells": [{"contact_face": "(100)", "contact_strains_percent": [5.3, -1.4], "area_angstrom2": 61.8, "formula": "Al72Au25N72Zn26", "electron_barrier_eV": 3.02, "hole_barrier_eV": 2.59, "interface_energy_J_per_m2": 1.61, "k_mesh": [4, 4, 1], "largest_force_eV_per_angstrom": 0.087, "relaxation_settled": true, "thickest_mixed_layer_angstrom": 0.0, "contact_atoms": 51, "contact_atoms_over_3.6_angstrom_from_the_semiconductors": 35, "structure_from_the_learned_potential": {"lattice_angstrom": [[6.212, 0.0, 0.0], [0.0, 9.947, 0.0], [-1.552, 0.747, 38.18]], "species": ["Zn", "Zn", "Zn", "Zn", "Zn", "Zn", "Au", "Au", "Au", "Au", "Au", "Au", "Au", "Zn", "Zn", "Zn", "Zn", "Al", "Al", "N", "N", "Al", "Al", "N", "N", "N", "N", "N", "Al", "Al", "N", "Al", "Al", "Al", "Al", "Al", "N", "N", "N", "Al", "N", "N", "N", "N", "N", "Al", "Al", "Al", "Al", "Al", "N", "Al", "N", "Al", "N", "Al", "N", "Al", "N", "Al", "N", "Al", "N", "Al", "N", "Al", "N", "Al", "N", "Al", "N", "Al", "N", "Al", "N", "Al", "N", "Al", "N", "Al", "N", "Al", "N", "Al", "N", "Al", "N", "Al", "N", "Al", "N", "Al", "N", "Al", "N", "Al", "N", "Al", "N", "Al", "N", "Al", "N", "Al", "N", "Al", "N", "Al", "N", "Al", "N", "Al", "N", "Al", "N", "Al", "N", "Al", "N", "Al", "N", "Al", "N", "Al", "N", "Al", "N", "Al", "N", "Al", "Al", "Al", "Al", "N", "N", "N", "N", "Al", "Al", "N", "N", "N", "N", "Al", "Al", "Al", "Al", "N", "N", "Al", "Al", "N", "N", "N", "N", "Al", "Al", "N", "N", "Al", "Al", "Zn", "Zn", "Zn", "Zn", "Au", "Au", "Au", "Au", "Au", "Au", "Zn", "Zn", "Zn", "Zn", "Zn", "Zn", "Au", "Au", "Au", "Au", "Au", "Au", "Zn", "Zn", "Zn", "Zn", "Zn", "Zn", "Au", "Au", "Au", "Au", "Au", "Au"], "cartesian_positions_angstrom": [[2.919, 6.579, -16.43], [3.241, -0.017, -16.422], [6.086, -0.017, -16.421], [0.197, 6.577, -16.418], [3.266, 3.962, -15.606], [6.06, 3.966, -15.602], [1.554, 2.099, -15.08], [1.56, 8.32, -14.976], [4.661, 8.006, -15.078], [4.654, 5.182, -13.664], [3.298, 0.336, -13.717], [6.038, 0.331, -13.716], [1.548, 5.298, -13.599], [3.144, 2.845, -13.112], [6.165, 2.842, -13.113], [-0.02, 7.411, -13.05], [3.128, 7.407, -13.048], [3.115, 9.922, -11.174], [6.198, 9.922, -11.173], [3.104, 8.059, -11.177], [-0.002, 8.06, -11.176], [0.004, 4.971, -11.207], [3.1, 4.972, -11.207], [3.104, 3.115, -11.157], [6.209, 3.114, -11.157], [1.551, 0.604, -10.355], [4.658, 5.583, -10.334], [4.657, 0.608, -10.319], [1.551, 2.504, -10.321], [4.658, 7.471, -10.308], [1.552, 5.584, -10.321], [1.552, 7.472, -10.31], [4.657, 2.505, -10.314], [1.552, 9.958, -8.508], [4.658, 4.977, -8.508], [4.657, 9.955, -8.497], [4.658, 8.06, -8.522], [1.552, 3.078, -8.525], [1.552, 8.064, -8.524], [1.552, 4.974, -8.506], [4.658, 3.083, -8.522], [3.102, 0.602, -7.629], [0.0, 0.601, -7.629], [6.211, 5.574, -7.63], [3.104, 5.574, -7.63], [6.212, 7.474, -7.618], [3.104, 7.474, -7.618], [-0.001, 2.502, -7.618], [3.105, 2.502, -7.618], [3.105, 0.013, -5.822], [3.106, 8.062, -5.833], [3.106, 4.987, -5.823], [3.105, 3.088, -5.833], [6.213, 0.013, -5.822], [6.212, 8.062, -5.834], [6.212, 4.987, -5.823], [6.212, 3.088, -5.833], [1.553, 7.475, -4.931], [1.553, 5.576, -4.931], [1.553, 2.501, -4.931], [1.553, 0.602, -4.931], [4.659, 7.475, -4.931], [4.659, 5.576, -4.931], [4.659, 2.501, -4.931], [4.659, 0.602, -4.931], [4.659, 0.014, -3.138], [4.659, 8.062, -3.138], [4.659, 4.988, -3.138], [4.659, 3.089, -3.138], [1.553, 0.014, -3.138], [1.553, 8.062, -3.138], [1.553, 4.988, -3.138], [1.553, 3.089, -3.138], [3.106, 7.475, -2.242], [3.106, 5.576, -2.242], [3.106, 2.501, -2.242], [3.106, 0.602, -2.242], [6.212, 7.475, -2.242], [6.212, 5.576, -2.242], [6.212, 2.501, -2.242], [6.212, 0.602, -2.242], [6.212, 0.014, -0.448], [6.212, 8.062, -0.448], [6.212, 4.988, -0.448], [6.212, 3.089, -0.448], [3.106, 0.014, -0.448], [3.106, 8.062, -0.448], [3.106, 4.988, -0.448], [3.106, 3.089, -0.448], [4.659, 7.475, 0.448], [4.659, 5.576, 0.448], [4.659, 2.501, 0.448], [4.659, 0.602, 0.448], [1.553, 7.475, 0.448], [1.553, 5.576, 0.448], [1.553, 2.501, 0.448], [1.553, 0.602, 0.448], [1.553, 0.014, 2.242], [1.553, 8.062, 2.242], [1.553, 4.988, 2.242], [1.553, 3.089, 2.242], [4.659, 0.014, 2.242], [4.659, 8.062, 2.242], [4.659, 4.988, 2.242], [4.659, 3.089, 2.242], [6.212, 7.475, 3.138], [6.212, 5.576, 3.138], [6.212, 2.501, 3.138], [6.212, 0.602, 3.138], [3.106, 7.475, 3.138], [3.106, 5.576, 3.138], [3.106, 2.501, 3.138], [3.106, 0.602, 3.138], [3.106, 0.014, 4.931], [3.106, 8.062, 4.931], [3.106, 4.988, 4.931], [3.106, 3.089, 4.931], [6.212, 0.014, 4.931], [6.212, 8.062, 4.931], [6.212, 4.988, 4.931], [6.212, 3.089, 4.931], [1.553, 7.474, 5.826], [1.553, 5.577, 5.836], [1.554, 2.501, 5.822], [1.553, 0.603, 5.827], [4.659, 7.475, 5.826], [4.658, 5.577, 5.835], [4.659, 2.501, 5.822], [4.658, 0.603, 5.827], [1.554, 4.991, 7.623], [1.554, 9.96, 7.609], [4.659, 9.961, 7.609], [4.66, 4.991, 7.623], [4.659, 3.092, 7.628], [1.555, 3.092, 7.628], [1.554, 8.06, 7.635], [4.66, 8.061, 7.636], [6.213, 2.493, 8.497], [3.108, 2.496, 8.505], [6.212, 0.596, 8.504], [3.106, 0.599, 8.504], [0.001, 5.579, 8.533], [3.106, 5.576, 8.535], [0.002, 7.469, 8.518], [3.108, 7.467, 8.517], [0.002, 5.01, 10.325], [3.107, 5.01, 10.329], [0.002, 3.116, 10.314], [3.109, 3.114, 10.336], [0.002, 9.95, 10.292], [3.107, 9.951, 10.29], [0.002, 8.052, 10.356], [3.108, 8.053, 10.351], [4.659, 0.628, 11.1], [1.554, 0.629, 11.101], [1.549, 2.469, 11.17], [4.668, 2.468, 11.17], [4.661, 5.587, 11.221], [1.553, 5.587, 11.222], [1.556, 7.46, 11.261], [4.66, 7.46, 11.261], [1.562, 4.765, 13.006], [4.662, 4.769, 13.007], [1.556, 0.333, 13.055], [4.66, 0.333, 13.055], [-0.001, 8.217, 13.57], [3.106, 8.194, 13.534], [-0.006, 2.638, 13.621], [3.102, 2.567, 13.781], [3.112, 5.677, 14.856], [0.007, 5.72, 14.889], [1.53, 0.935, 15.529], [4.696, 0.94, 15.527], [4.648, 7.653, 15.755], [1.574, 7.656, 15.756], [1.534, 3.833, 15.843], [4.69, 3.836, 15.848], [3.114, 9.251, 17.129], [3.11, 5.682, 17.632], [3.112, 2.321, 17.272], [0.003, 9.292, 17.124], [0.01, 5.381, 17.714], [0.007, 2.305, 17.362], [4.527, 0.799, 18.914], [4.813, 7.427, 18.658], [4.501, 3.833, 19.046], [1.694, 0.792, 18.911], [1.412, 7.436, 18.653], [1.727, 3.834, 19.05], [3.113, 8.802, 20.174], [3.116, 5.779, 20.486], [3.114, 2.846, 21.168], [0.003, 9.134, 20.204], [0.007, 5.319, 20.623], [0.009, 2.294, 20.349]]}, "structure_relaxed_in_r2scan": {"lattice_angstrom": [[6.212, 0.0, 0.0], [0.0, 9.947, 0.0], [-1.549, 0.772, 38.121]], "species": ["Zn", "Zn", "Zn", "Zn", "Zn", "Zn", "Au", "Au", "Au", "Au", "Au", "Au", "Au", "Zn", "Zn", "Zn", "Zn", "Al", "Al", "N", "N", "Al", "Al", "N", "N", "N", "N", "N", "Al", "Al", "N", "Al", "Al", "Al", "Al", "Al", "N", "N", "N", "Al", "N", "N", "N", "N", "N", "Al", "Al", "Al", "Al", "Al", "N", "Al", "N", "Al", "N", "Al", "N", "Al", "N", "Al", "N", "Al", "N", "Al", "N", "Al", "N", "Al", "N", "Al", "N", "Al", "N", "Al", "N", "Al", "N", "Al", "N", "Al", "N", "Al", "N", "Al", "N", "Al", "N", "Al", "N", "Al", "N", "Al", "N", "Al", "N", "Al", "N", "Al", "N", "Al", "N", "Al", "N", "Al", "N", "Al", "N", "Al", "N", "Al", "N", "Al", "N", "Al", "N", "Al", "N", "Al", "N", "Al", "N", "Al", "N", "Al", "N", "Al", "N", "Al", "N", "Al", "Al", "Al", "Al", "N", "N", "N", "N", "Al", "Al", "N", "N", "N", "N", "Al", "Al", "Al", "Al", "N", "N", "Al", "Al", "N", "N", "N", "N", "Al", "Al", "N", "N", "Al", "Al", "Zn", "Zn", "Zn", "Zn", "Au", "Au", "Au", "Au", "Au", "Au", "Zn", "Zn", "Zn", "Zn", "Zn", "Zn", "Au", "Au", "Au", "Au", "Au", "Au", "Zn", "Zn", "Zn", "Zn", "Zn", "Zn", "Au", "Au", "Au", "Au", "Au", "Au"], "cartesian_positions_angstrom": [[2.883, 6.562, -16.416], [3.282, -0.023, -16.394], [6.038, -0.024, -16.393], [0.224, 6.562, -16.414], [3.288, 3.924, -15.635], [6.032, 3.926, -15.633], [1.553, 2.092, -15.055], [1.554, 8.352, -14.978], [4.659, 7.95, -15.034], [4.659, 5.225, -13.74], [3.29, 0.373, -13.686], [6.029, 0.373, -13.686], [1.552, 5.327, -13.475], [3.158, 2.92, -13.15], [6.161, 2.919, -13.15], [0.003, 7.441, -13.039], [3.104, 7.44, -13.038], [3.127, 9.932, -11.206], [6.191, 9.932, -11.206], [3.107, 8.066, -11.155], [-0.001, 8.065, -11.155], [0.018, 4.986, -11.19], [3.088, 4.986, -11.19], [3.109, 3.13, -11.174], [6.209, 3.13, -11.174], [1.553, 0.607, -10.361], [4.659, 5.59, -10.326], [4.659, 0.613, -10.307], [1.553, 2.504, -10.356], [4.659, 7.477, -10.312], [1.553, 5.596, -10.276], [1.553, 7.483, -10.306], [4.659, 2.509, -10.339], [1.553, 9.966, -8.534], [4.659, 4.982, -8.52], [4.659, 9.96, -8.515], [4.659, 8.063, -8.509], [1.553, 3.079, -8.531], [1.553, 8.073, -8.509], [1.553, 4.975, -8.502], [4.659, 3.089, -8.524], [3.103, 0.603, -7.628], [0.003, 0.603, -7.628], [6.21, 5.575, -7.62], [3.108, 5.575, -7.62], [6.213, 7.477, -7.622], [3.105, 7.477, -7.622], [-0.0, 2.502, -7.632], [3.106, 2.502, -7.632], [3.104, 0.014, -5.832], [3.106, 8.063, -5.826], [3.107, 4.985, -5.828], [3.106, 3.087, -5.831], [6.213, 0.014, -5.832], [6.212, 8.063, -5.826], [6.211, 4.985, -5.828], [6.212, 3.087, -5.831], [1.553, 7.475, -4.931], [1.553, 5.576, -4.931], [1.553, 2.501, -4.931], [1.553, 0.602, -4.931], [4.659, 7.475, -4.931], [4.659, 5.576, -4.931], [4.659, 2.501, -4.931], [4.659, 0.602, -4.931], [4.659, 0.014, -3.138], [4.659, 8.062, -3.138], [4.659, 4.988, -3.138], [4.659, 3.089, -3.138], [1.553, 0.014, -3.138], [1.553, 8.062, -3.138], [1.553, 4.988, -3.138], [1.553, 3.089, -3.138], [3.106, 7.475, -2.242], [3.106, 5.576, -2.242], [3.106, 2.501, -2.242], [3.106, 0.602, -2.242], [6.212, 7.475, -2.242], [6.212, 5.576, -2.242], [6.212, 2.501, -2.242], [6.212, 0.602, -2.242], [6.212, 0.014, -0.448], [6.212, 8.062, -0.448], [6.212, 4.988, -0.448], [6.212, 3.089, -0.448], [3.106, 0.014, -0.448], [3.106, 8.062, -0.448], [3.106, 4.988, -0.448], [3.106, 3.089, -0.448], [4.659, 7.475, 0.448], [4.659, 5.576, 0.448], [4.659, 2.501, 0.448], [4.659, 0.602, 0.448], [1.553, 7.475, 0.448], [1.553, 5.576, 0.448], [1.553, 2.501, 0.448], [1.553, 0.602, 0.448], [1.553, 0.014, 2.242], [1.553, 8.062, 2.242], [1.553, 4.988, 2.242], [1.553, 3.089, 2.242], [4.659, 0.014, 2.242], [4.659, 8.062, 2.242], [4.659, 4.988, 2.242], [4.659, 3.089, 2.242], [6.212, 7.475, 3.138], [6.212, 5.576, 3.138], [6.212, 2.501, 3.138], [6.212, 0.602, 3.138], [3.106, 7.475, 3.138], [3.106, 5.576, 3.138], [3.106, 2.501, 3.138], [3.106, 0.602, 3.138], [3.106, 0.014, 4.931], [3.106, 8.062, 4.931], [3.106, 4.988, 4.931], [3.106, 3.089, 4.931], [6.212, 0.014, 4.931], [6.212, 8.062, 4.931], [6.212, 4.988, 4.931], [6.212, 3.089, 4.931], [1.553, 7.473, 5.834], [1.554, 5.576, 5.832], [1.556, 2.501, 5.827], [1.554, 0.603, 5.82], [4.659, 7.473, 5.834], [4.658, 5.575, 5.832], [4.656, 2.501, 5.827], [4.658, 0.603, 5.82], [1.554, 4.992, 7.632], [1.556, 9.961, 7.613], [4.657, 9.961, 7.613], [4.659, 4.992, 7.632], [4.652, 3.093, 7.619], [1.56, 3.093, 7.619], [1.555, 8.061, 7.631], [4.658, 8.061, 7.631], [6.212, 2.494, 8.486], [3.106, 2.503, 8.529], [6.212, 0.596, 8.49], [3.106, 0.606, 8.495], [0.0, 5.586, 8.523], [3.106, 5.572, 8.538], [0.0, 7.474, 8.533], [3.106, 7.466, 8.531], [0.001, 5.02, 10.33], [3.106, 5.016, 10.356], [0.0, 3.129, 10.251], [3.106, 3.116, 10.36], [0.001, 9.949, 10.293], [3.106, 9.957, 10.294], [0.0, 8.054, 10.349], [3.106, 8.058, 10.333], [4.659, 0.631, 11.087], [1.554, 0.631, 11.088], [1.512, 2.471, 11.16], [4.7, 2.471, 11.16], [4.664, 5.6, 11.226], [1.549, 5.6, 11.226], [1.558, 7.476, 11.277], [4.654, 7.476, 11.277], [1.517, 4.73, 13.007], [4.699, 4.731, 13.008], [1.537, 0.301, 13.042], [4.679, 0.301, 13.042], [0.003, 8.203, 13.708], [3.109, 8.156, 13.543], [0.002, 2.603, 13.474], [3.109, 2.423, 14.015], [3.108, 5.559, 14.827], [0.004, 5.688, 14.93], [1.453, 0.936, 15.578], [4.767, 0.937, 15.576], [4.624, 7.526, 15.861], [1.594, 7.529, 15.86], [1.464, 3.753, 15.813], [4.753, 3.755, 15.814], [3.111, 9.299, 17.011], [3.11, 5.775, 17.564], [3.109, 2.403, 17.301], [0.002, 9.246, 17.14], [0.006, 5.383, 17.719], [0.003, 2.288, 17.427], [4.465, 0.804, 18.892], [4.826, 7.438, 18.713], [4.493, 3.867, 19.066], [1.753, 0.802, 18.89], [1.396, 7.441, 18.71], [1.729, 3.866, 19.068], [3.111, 8.826, 20.177], [3.111, 5.858, 20.409], [3.112, 2.859, 21.121], [0.004, 9.233, 20.209], [0.004, 5.332, 20.595], [0.005, 2.277, 20.334]]}}], "run_times": ["structure search with the learned potential PET-MAD (195 atoms): 908 s on 16 vCPUs (AMD EPYC).", "r²SCAN relaxation in our DFT code (195 atoms): 381 s on 16 vCPUs (Intel Xeon).", "r²SCAN single point in our DFT code (195 atoms): 1,118 s on 16 vCPUs (Intel Xeon)."]}